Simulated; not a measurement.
{"formula": "Ba2SrGa2O6", "space_group": "I4/mmm", "property": "relaxed structure and formation energy", "method": {"name": "r²SCAN", "program": "dft", "known_error": "On oxides and halides in our tests, it missed measured formation enthalpies by 0.07 eV per atom and volumes by 1% on average. Its competing phases and elements may have used one too. Put on one zero, their energies agreed within 0.13 meV per atom in nine of ten, but about one magnetic run in fifty ended in another state."}, "notes": ["A learned potential took the relaxation's first steps, and DFT finished it. No distortion of lower symmetry was looked for, except any that an order of spins or orbitals brings, so the crystal may be unstable against one.", "The hull is built from a list of measured and predicted phases of these elements, in the same method. Most of those were relaxed by a learned potential and then loosely by DFT, which in a few left the potential's cell as it was.", "A label such as O1 counts that element's sites, in the structure's order.", "The formation energy is relative to bcc Ba, fcc Sr (ferromagnetic in r²SCAN, unlike the real metal; the moments lower that metal by about 8 meV per Sr atom), α-Ga and O₂ molecules.", "Our list of phases has no other structure of this formula, so none was compared.", "The gap in r²SCAN is typically 20 to 30% too narrow, by our tests."], "values": {"formation_energy_eV_per_atom": -2.593, "energy_above_hull_meV_per_atom": 47, "cohesive_energy_eV_per_atom": 5.19, "band_gap_eV": 1.61, "gap_is_direct": false, "least_direct_gap_eV": 2.24, "density_g_per_cm3": 6.14, "volume_Å3_per_atom": 14.69, "magnetic_order": "none", "dimensions_of_bonding": 3, "is_polar": false, "nearest_neighbours_Å": {"Ga–O": 1.88, "Sr–O": 2.59, "Ba–O": 2.75}, "neighbours": {"Ba": "9 O (1 at 2.75, 4 at 2.79 and 4 at 2.86 Å)", "Sr": "8 O at 2.59 Å [SrO₈ cube]", "Ga": "5 O (1 at 1.88 and 4 at 2.00 Å) [GaO₅ square pyramid]", "O1": "1 Ga at 1.88 Å and 5 Ba (1 at 2.75 and 4 at 2.79 Å)", "O2": "2 Ga at 2.00 Å (158° apart), 2 Sr at 2.59 Å and 2 Ba at 2.86 Å"}, "shortest_distances_of_other_pairs_Å": {"Ba–Ga": 3.25, "Sr–Ga": 3.47, "Ba–Sr": 3.76, "Ba–Ba": 3.93, "Sr–Sr": 3.93, "Ga–Ga": 3.93}, "lowest_mixture_of_other_formulas": [{"formula": "Ba3Ga4O9", "space_group": "P-1", "share_of_atoms": 0.582, "formation_energy_eV_per_atom": -2.528, "structure_is_from": "the Materials Project"}, {"formula": "Ba4Ga2O7", "space_group": "P2_1/c", "share_of_atoms": 0.236, "formation_energy_eV_per_atom": -2.658, "structure_is_from": "the Materials Project"}, {"formula": "SrO", "space_group": "Fm-3m", "share_of_atoms": 0.182, "formation_energy_eV_per_atom": -2.976, "structure_is_from": "the Materials Project"}], "energy_above_that_mixture_meV_per_atom": 47}, "structure": {"cell": {"a": 3.93, "c": 20.93}, "sites": [["Ba", "4e", 0, 0, 0.1798], ["Sr", "2a", 0, 0, 0], ["Ga", "4e", 0, 0, 0.401], ["O", "4e", 0, 0, 0.3111], ["O", "8g", 0, 0.5, 0.0804]], "relaxed_in": "r²SCAN", "before_relaxation": {"source": "a calculated one from the Open Quantum Materials Database", "space_group": "I4/mmm", "cell": {"a": 3.949, "c": 20.873}, "sites": [["Ba", "4e", 0, 0, 0.1797], ["Sr", "2a", 0, 0, 0], ["Ga", "4e", 0, 0, 0.401], ["O", "4e", 0, 0, 0.3099], ["O", "8g", 0, 0.5, 0.0799]]}}, "notes_on_the_results": {"notes": ["Through its 9 O, Ba shares faces with 4 Ba, 1 Sr and 4 Ga, edges with 4 Ba, and corners with 4 Ba, 4 Sr and 1 Ga. Through its 8 O, Sr shares faces with 2 Ba, edges with 4 Sr and 8 Ga, and corners with 8 Ba. Through its 5 O, Ga shares faces with 4 Ba, edges with 4 Sr, and corners with 1 Ba and 4 Ga (Ga–O–Ga 158°).", "No moments survive from a start with parallel spins.", "The band gap is indirect, from the zone-boundary point k = (0.5, 0.5, 0) to Γ. The least direct gap lies at Γ. Here k is in the reciprocal axes of the conventional cell."]}, "run_times": {"relaxation_and_ground_state": ["The learned potential PET-MAD, first guess at the structure, which DFT may not use (11 atoms): 16 s on 4 vCPUs (AMD EPYC).", "r²SCAN single point, 2 runs (11 atoms): 10 s (64 k-points, spin-polarised) and 13 s (256 k-points) on 4 vCPUs (AMD EPYC).", "r²SCAN relaxation (11 atoms, 64 k-points, 5 steps): 11 s on 4 vCPUs (AMD EPYC).", "r²SCAN single point with band energies, 2 runs (11 atoms, 64 k-points): 10 s (bands at 16 k-points) and 13 s (bands at 56 k-points) on 4 vCPUs (AMD EPYC).", "Together these used 4.9 vCPU-minutes."]}}